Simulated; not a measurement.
{"formula": "Ni3Sn", "space_group": "P6_3/mmc", "property": "electron–phonon coupling and superconductivity", "method": {"name": "Harmonic phonons and their coupling to the electrons by linear response in PBEsol, with spin–orbit coupling, and then the isotropic Eliashberg equations, with an assumed μ* of 0.13, the conventional value (arXiv:cond-mat/9604124), which we take at the phonons' root mean square energy", "program": "dft", "known_error": "In our tests on 11 heavy superconductors it gave 0.4 to 3.4 times the measured transition temperatures, and typically 0.8 times."}, "notes": ["The mesh of phonons stands for a supercell 13 Å wide. The electrons' smearing of 0.4 eV, with which the phonons were calculated, can hide a weak charge-density wave. For the sums over the Fermi surface, the phonons and their coupling were interpolated onto a much denser mesh.", "A transition temperature of zero means that none was found down to 0.1 K.", "It's in PBEsol since we don't run r²SCAN's linear response with spin–orbit coupling."], "caution": "Some of these results are doubtful; see the notes after them.", "values": {"electron_phonon_coupling_lambda": 0.15, "lambda_by_the_element_that_moves": {"Ni": 0.11, "Sn": 0.04}, "three_lowest_branches_share_of_lambda_percent": 19, "most_strongly_coupled_share_of_the_zone_that_gives_half_of_lambda_percent": 29, "superconducting_temperature_K": 0.0, "superconducting_temperature_at_other_mu_star_K": {"0.10": 0, "0.16": 0}, "superconducting_temperature_anisotropic_K": 0.0, "sommerfeld_coefficient_with_phonon_enhancement_mJ_per_K2_per_mol_of_formula_units": 5.9, "states_of_both_spins_at_fermi_level_per_eV_per_atom": 0.54, "plasma_energy_eV": 4.0, "root_mean_square_fermi_speed_1e6_m_per_s": 0.37, "coupling_weighted_logarithmic_mean_phonon_energy_meV": 18, "coupling_weighted_root_mean_square_phonon_energy_meV": 20, "lambda_times_mean_square_phonon_energy_meV2": 61, "phonon_energy_below_which_half_of_lambda_lies_meV": 19, "highest_phonon_energy_meV": 34}, "measured": ["The measured Sommerfeld coefficient is 9 mJ/K² per mole of formula units, from the heat capacity, on a polycrystal (Ye et al., Nature Physics, 2024).", "A measured coefficient includes the enhancement of the electrons' mass by phonons and by spin fluctuations.", "Measured: Sommerfeld coefficient 2.25 mJ/(K² mol of atoms) (from the heat capacity, on a polycrystal)."], "structure": {"cell": {"a": 5.245, "c": 4.207}, "sites": [["Ni", "6h", 0.8406, 0.6812, 0.25], ["Sn", "2c", "1/3", "2/3", 0.25]], "relaxed_in": "r²SCAN", "starting_structure": "a measured one from the Crystallography Open Database"}, "ground_state": {"method": "r²SCAN", "program": "dft", "energy_above_hull_meV_per_atom": 8, "magnetic_order": "none"}, "notes_on_the_results": {"notes": ["The values aren't for the structure given, but for the one to which it relaxes again in PBEsol without spin–orbit coupling, where its volume is 0.9% smaller.", "With an eighth of the points on the mesh for the Fermi surface, λ comes out 2% higher. The full mesh's density of states is within 3% of the converged one. The phonons' own mesh wasn't refined. The phonons were calculated directly at none of the wavevectors that would double the primitive cell, so an instability there could be missed."]}, "run_times": {"this_property": ["PBEsol single point, 2 runs (8 atoms): 5 s (150 k-points) and 10 s (1,200 k-points) on 4 vCPUs (AMD EPYC).", "PBEsol relaxation (8 atoms, 441 k-points, 5 steps): 11 s on 4 vCPUs (AMD EPYC).", "PBEsol+SOC DFPT electron–phonon coupling with its ground state, Boltzmann resistivity and Eliashberg equations (8 atoms, 9×9×9 k-mesh, 3×3×3 q-mesh, 20×20×20 fine k- and q-mesh): 51 min on 60 vCPUs (Intel Xeon).", "Together these used 51 vCPU-hours."]}}